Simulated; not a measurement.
{"formula": "Ag6Ga2Al3", "space_group": "R-3m", "property": "Bader charges", "method": {"name": "r²SCAN, with Bader's analysis of the density", "program": "our DFT code", "known_error": "In our tests on over 100 crystals, our DFT code's and VASP's mean charges of an element differed by 0.01 e in the median, and by about 0.3 e at most, in perchlorates, where our DFT code's match a calculation with all the electrons."}, "notes": ["Sites are numbered by element in the order of the structure's list, and are given only where an element's atoms differ by 0.05 e or more.", "A Bader charge is not an oxidation state: in a salt it's usually smaller, and in an alloy it also counts how the atoms share the space.", "Our own script averages the atoms' charges, and gives any maximum of the density on a bond between two like atoms of a non-metal or metalloid to those atoms.", "Electrons between the atoms, as in an electride, count as an atom's unless the density has a maximum there."], "structure": {"cell": {"a": 2.927, "c": 74.253}, "sites": [["Ag", "6c", 0, 0, 0.0895], ["Ag", "6c", 0, 0, 0.1826], ["Ag", "6c", 0, 0, 0.3633], ["Ga", "6c", 0, 0, 0.4538], ["Al", "3a", 0, 0, 0], ["Al", "6c", 0, 0, 0.2735]], "relaxed_in": "r²SCAN", "starting_structure": "a calculated one from the Alexandria database"}, "values": {"mean_charges_e": {"Ag": -0.42, "Ga": 0.12, "Al": 0.75}, "charges_of_unlike_sites_e": {"Ag1": -0.45, "Ag2": -0.07, "Ag3": -0.73}, "mean_basin_volumes_Å3": {"Ag": 18.8, "Ga": 16.2, "Al": 12.9}}, "ground_state": {"method": "r²SCAN", "program": "our DFT code", "energy_above_hull_meV_per_atom": 54, "magnetic_order": "none"}, "run_times": {"this_property": ["Our DFT code, r²SCAN single point with Bader charges (11 atoms, 625 k-points): 40 s on 4 vCPUs (Intel Xeon)."]}}